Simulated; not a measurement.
{"formula": "ScZrIrPd", "space_group": "F-43m", "property": "plasma frequency and Fermi velocity", "method": {"name": "r²SCAN", "program": "The DFT code and BoltzTraP2 26.3.1", "known_error": "In our tests on 28 metals, its plasma frequencies missed the measured ones by 13% in the median and were mostly too high, most of all in the magnets Fe and FeSn, at 1.7 and 2.6 times the measured."}, "notes": ["BoltzTraP2 interpolated the bands from 256 irreducible k-points. The sums over the Fermi surface are at 300 K, without spin–orbit coupling. The plasma frequency is Drude's, unscreened. All electrons are taken to have one mean free path λ, which isn't calculated. Correlations that make electrons heavier are left out."], "values": {"plasma_frequency_eV": 4.75, "rms_fermi_velocity_1e5_m_per_s": 5.06, "resistivity_times_mean_free_path_1e-16_ohm_m2": 11.7}, "structure": {"cell": {"a": 6.568}, "sites": [["Sc", "4a", 0, 0, 0], ["Zr", "4b", 0.5, 0.5, 0.5], ["Ir", "4c", 0.25, 0.25, 0.25], ["Pd", "4d", 0.75, 0.75, 0.75]], "relaxed_in": "r²SCAN", "starting_structure": "a calculated one from the Alexandria database"}, "ground_state": {"method": "r²SCAN", "program": "dft", "energy_above_hull_meV_per_atom": 34, "magnetic_order": "none"}, "notes_on_the_results": {"notes": ["On their own k-mesh, these sums have 0.60 states per eV and atom at the Fermi level."]}, "run_times": {"this_property": ["r²SCAN single point with band energies, 5 runs (4 atoms, 9×9×9 k-mesh): from 8 s (bands at 45 k-points) to 24 s (bands at 320 k-points) on 4 vCPUs (AMD EPYC), summing to 77 s.", "BoltzTraP2, band interpolation and Boltzmann transport, 3 runs (4 atoms, 3 bands): from 8 s (45 irreducible k-points) to 9 s (104 irreducible k-points) on 4 vCPUs (AMD EPYC), summing to 25 s.", "Together these used 6.8 vCPU-minutes."]}}